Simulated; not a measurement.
{"formula": "Rb4PaF10", "space_group": "C2/m", "property": "magnetic ordering temperature, exchange couplings and magnons", "method": {"name": "r²SCAN linear response, with a classical Monte Carlo", "program": "The DFT code and UppASD 6.0.2", "known_error": "Our tests had too few crystals with such spins to give its error."}, "notes": ["These values belong to the calculated collinear order, which may well not be the real one, and another order would have others.", "The spins are turned slightly, with all the electrons free to relax, and the energy is mapped on E = −Σ J e·e over pairs of unit vectors, so a positive J favours parallel spins.", "The response is on a k-mesh of 45 points, with 312 empty bands and a smearing of 0.05 eV.", "The Curie–Weiss temperature is much rougher than an ordering temperature, and can have the wrong sign where couplings compete.", "With the same couplings, quantum spins S would have mean-field and Curie–Weiss temperatures (S + 1)/S times as large as these classical ones.", "An element's sites are numbered as they come in the structure.", "The values leave out spin–orbit coupling.", "The remaining notes are on the crystal's structure and ground state.", "Few compounds of Pa have been made, so a missing competing phase is likelier than usual.", "Where the moments lie on non-metals, the gap in r²SCAN can be far narrower than a hybrid functional's.", "r²SCAN can choose the wrong magnetic order, or give one to a crystal that really has none."], "caution": "Some of these results are doubtful; see the notes after them.", "values": {"curie_temperature_K": null}, "structure": {"cell": {"a": 13.986, "b": 6.019, "c": 9.731, "beta": 132.99}, "sites": [["Rb", "4i", 0.2211, 0, 0.836], ["Rb", "4i", 0.3911, 0, 0.5899], ["Pa", "2a", 0, 0, 0], ["F", "4h", 0, 0.1665, 0.5], ["F", "8j", 0.0754, 0.2125, 0.9067], ["F", "8j", 0.1615, 0.2098, 0.2396]], "relaxed_in": "r²SCAN", "starting_structure": "a calculated one from the Alexandria database"}, "ground_state": {"method": "r²SCAN", "program": "dft", "energy_above_hull_meV_per_atom": 21, "magnetic_order": "ferromagnetic", "kind_of_order_is_decided_in_this_method": false}, "notes_on_the_results": {"notes": ["None of the figures below is given as a value, since its spins lie on molecules or small clusters, whose atoms turn together, and the model takes each atom for a spin of its own.", "In this calculation it is an insulator. Its spins are F1 0.50 μB, with what they induce around them.", "The chief couplings in meV, each with the first atom's number of such neighbours: F1–F1 +336.8 (1 at 2.00 Å), +0.13 (1 at 4.01 Å), −0.09 (2 at 6.02 Å).", "All of one atom's couplings add up to: F1 +337 meV. The model fades them out between 7 and 14 Å, and each sum is of the faded ones, though the chief couplings are given whole.", "This order isn't quite stable in the model, but cooling it in UppASD finds nothing that is lower by a thousandth of its energy.", "In a classical Monte Carlo (UppASD) it is disordered even at a twenty-fifth of the 1300 K of mean field, so no ordering temperature or magnons are given. Its couplings of over a twentieth of the strongest join the spins only into small groups. The Curie–Weiss temperature is +1300 K for these classical spins.", "The remaining notes are on the crystal's structure and ground state.", "The crystal's relaxation began in space group I4/m with 15 atoms in the primitive cell, and didn't keep that symmetry.", "The magnetic order is undecided, since the lowest states are too close to rank with confidence.", "The gap depends on the order: in r²SCAN and on the same k-points, another state, with opposed spins and no net moment, has a gap that is 0.06 eV wider."]}, "run_times": {"this_property": ["r²SCAN single point (30 atoms, 36 k-points, spin-polarised, light settings): 27 s on 16 vCPUs (Intel Xeon).", "r²SCAN single point with exchange couplings (30 atoms, 45 k-points, spin-polarised): 17 min on 32 vCPUs (Intel Xeon).", "UppASD, classical Heisenberg Monte Carlo temperature scan with the model's ground state and spin waves (4 spins and 136 couplings per cell, supercells of some thousands of spins): 8 s on 16 vCPUs (AMD EPYC).", "Together these used 9.0 vCPU-hours."]}}